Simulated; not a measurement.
{"formula": "TiAs2O7", "space_group": "C2/c", "property": "point defect", "of": {"defect": "Ti on As's site"}, "method": {"name": "DD-RSH-CAM supercell at one k-point, with the atoms held where r²SCAN left them after a search in PBEsol, and corrected for its size", "program": "VASP 6.6.1, with our DFT code for the band gap and the permittivities, and pydefect 0.10.1 for the correction", "known_error": "This sort of defect wasn't checked systematically, but donors' levels deeper than 0.1 eV were 0.4 eV from measured ones on average, and anion vacancies' 0.2 eV."}, "notes": ["Charges from +3 to −1 were calculated, in a supercell of 80 atoms whose images lie 10.3 Å apart. There, at one mean-value k-point, away from Γ, VASP relaxed 16 defect structures with PBEsol, and then, with r²SCAN, the best at each charge that the defect held. A relaxation stops, often at its first step in the second functional, once it is predicted to gain under 4 meV more in the first or 8 meV in the second, and that gain is counted. One that runs out of steps may have up to 50 meV left. The size correction (after Kumagai and Oba) uses a static permittivity of 14 to 21 by axis.", "VASP then ran DD-RSH-CAM on five of the defect's structures and on the perfect cell, with the atoms held. Those are the states that were stable in r²SCAN or might become so, with any other spin that lay lowest in PBEsol but that neither of the two could hold, and the hybrid hasn't tested any other charge. The valence-band top is the perfect cell's highest level, moved by r²SCAN's step from its k-point to the true top, and the gap of 6.4 eV is DD-RSH-CAM's by our DFT code. DD-RSH-CAM's share of exact exchange falls from 100% at short range to 25% at long range, which is the inverse of the crystal's electronic permittivity, and is half way between at 0.4 Å. Where a band edge is made of d levels whose shell isn't full, DD-RSH-CAM's gap can be far too wide: by 1 to 3 eV in the monoxides from MnO to NiO (Liu et al., 2020, J. Phys.: Condens. Matter 32, 015502). In our tests it is 0.7 eV too wide in TiO₂, whose shell is empty, and in LiCoO₂, whose cobalt has no moment, it is 6.5 eV where HSE06 gives 4.2.", "The remaining notes are on the crystal's structure and ground state.", "In a wide-gap oxide of Ti, V, Nb, Ta, Mo or W, the gap in r²SCAN is typically 0 to 15% below the measured edge of absorption, by our tests."], "caution": "Some of these results are doubtful; see the notes after them.", "structure": {"cell": {"a": 6.903, "b": 7.973, "c": 9.459, "beta": 103.96}, "sites": [["Ti", "4a", 0, 0, 0], ["As", "8f", 0.1945, 0.3664, 0.1988], ["O", "4e", 0, 0.4716, 0.25], ["O", "8f", 0.1059, 0.1817, 0.13], ["O", "8f", 0.1296, 0.1607, 0.6466], ["O", "8f", 0.2408, 0.0086, 0.9228]], "relaxed_in": "r²SCAN", "starting_structure": "a measured one from the Crystallography Open Database"}, "values": {"stable_charges": null, "transition_levels": null}, "ground_state": {"method": "r²SCAN", "program": "our DFT code", "energy_above_hull_meV_per_atom": 0, "magnetic_order": "none"}, "notes_on_the_results": {"notes": ["Its levels in DD-RSH-CAM aren't settled, since not every run finished soundly.", "Counting from the valence-band top, the study from r²SCAN's energies, in HSE06's gap of 4.6 eV, has (+2/−1) at 1.44 eV. That puts (+2/−1) 3.14 eV below HSE06's conduction-band bottom. Not all of that study's levels are settled.", "These further numbers aren't settled. By DD-RSH-CAM's own states, at +2, +1, 0 and −1, (+2/−1) lies 2.64 eV above the valence-band top.", "Another form of this crystal is 5 meV per atom lower, so this one may be unstable to a distortion that this supercell can't hold."]}, "run_times": {"this_property": ["Our DFT code, r²SCAN DFPT permittivity and Born charges with their ground state (20 atoms, 45 k-points, further k-points of its own for the field's response): 29 s on 16 vCPUs (AMD EPYC).", "Our DFT code, RPA@r²SCAN dielectric matrix at one q-point with its ground state (20 atoms, 3 k-points, 1,054 empty bands, 150 eV screening cutoff): 28 s on 16 vCPUs (AMD EPYC).", "Our DFT code, DD-RSH-CAM single point (20 atoms, 30 k-points): 60 s on 16 vCPUs (AMD EPYC).", "Our DFT code, DD-RSH-CAM's screened stand-in single point with band energies (20 atoms, 30 k-points, bands at 3 k-points): 96 s on 16 vCPUs (AMD EPYC).", "Our DFT code, r²SCAN single point (20 atoms, 45 k-points): 10 s on 4 vCPUs (AMD EPYC).", "Our DFT code, HSE06 single point with band energies (20 atoms, 30 k-points, bands at 3 k-points): 74 s on 16 vCPUs (AMD EPYC).", "Our DFT code, r²SCAN single point with band energies (20 atoms, 75 k-points, bands at 4 k-points): 29 s on 4 vCPUs (AMD EPYC).", "Our DFT code, r²SCAN DFPT Γ-point phonons, permittivity and Born charges with their ground state (20 atoms, 45 k-points, further k-points of its own for the field's response): 58 s on 16 vCPUs (AMD EPYC).", "pydefect, finite-size charge corrections, 20 runs: 2 to 4 s each on 4 vCPUs (AMD EPYC), summing to 54 s.", "Its runs, timed or not, include those on the perfect crystal, and the semilocal search for the defect's structures."]}}